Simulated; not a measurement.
{"formula": "Fr2RbBiBr6", "space_group": "P2_1/c", "property": "orbital make-up of the electronic states", "method": {"name": "r²SCAN+rVV10, with Löwdin's projections of the states", "program": "our DFT code", "known_error": "In our tests on 61 crystals, our DFT code and VASP agreed within 0.05 eV on a centre and 1 point on a share nine times in ten, but another choice of orbitals often changes a share by 10 to 60% of itself, and typically moves a centre by 0.1 eV, or by 0.3 for an early metal's d and 0.7 for a metal's p."}, "notes": ["Our DFT code projects the states on free atoms' orbitals, made orthogonal by Löwdin's method, and our own script averages over energy, so counts and shares are approximate.", "A shell's centre is the mean energy of the middle 80% of its filled states, over all its element's atoms, and its marks are the means around their 10% and 90% points. Its count includes its share of the bonds, so a formally empty shell has one too.", "Energies are from the valence-band top, and states are counted down to −17 eV. A shell may have gaps between its marks, so its centre is a mean and needn't be a level. Weight in a distant band can pull a mark far out, and the centre too.", "The shares of the highest filled and the lowest empty state are means over any states that are degenerate with them. Those within 0.3 eV can differ, since a flatter band nearby can outweigh that state.", "The rest of the states lies in shells that aren't named, such as most elements' outer s, or in no orbital, as between the atoms. Most metals' empty p shells aren't projected on, so their neighbours' counts and shares take in part of that weight.", "These states are calculated without spin–orbit coupling, which would split Bi 6p, Br 4p and Rb 4p.", "The remaining notes are on the crystal's structure and ground state.", "Nearly all the compounds of Fr from which the hull is built are copies of like elements' compounds, so a missing competing phase is likelier than usual.", "Without spin–orbit coupling, the gap in r²SCAN+rVV10 of a compound of Pb, Bi or Po can be far wider than the real one, as it is in PbTe and Bi₂Te₃.", "With spin–orbit coupling a gap in r²SCAN+rVV10 is usually too narrow, so it needn't be nearer the real one than the gap without."], "values": {"filled_shells": {"Rb 4p": {"electrons_per_atom": 6.0, "centre_eV": -9.23, "lower_mark_eV": -9.4, "upper_mark_eV": -9.1}, "Bi 6s": {"electrons_per_atom": 2.0, "centre_eV": -9.06, "lower_mark_eV": -12.5, "upper_mark_eV": -2.3}, "Bi 6p": {"electrons_per_atom": 2.0, "centre_eV": null, "lower_mark_eV": null, "upper_mark_eV": -2.7}, "Br 4p": {"electrons_per_atom": 5.6, "centre_eV": -1.05, "lower_mark_eV": -2.5, "upper_mark_eV": -0.4}}, "shares_within_0.3_eV_of_the_valence_band_top_percent": {"Br 4p": 85, "Bi 6s": 13, "the rest": 2}, "shares_within_0.3_eV_of_the_conduction_band_bottom_percent": {"Bi 6p": 58, "Br 4p": 23, "the rest": 19}, "shares_of_the_highest_filled_state_percent": {"Br 4p": 85, "Bi 6s": 13, "the rest": 2}, "shares_of_the_lowest_empty_state_percent": {"Bi 6p": 57, "Br 4p": 19, "the rest": 24}}, "structure": {"cell": {"a": 7.926, "b": 8.793, "c": 14.456, "beta": 123.52}, "sites": [["Fr", "4e", 0.2858, 0.0785, 0.7533], ["Rb", "2a", 0, 0, 0], ["Bi", "2d", 0.5, 0, 0.5], ["Br", "4e", 0.1964, 0.0113, 0.2675], ["Br", "4e", 0.2302, 0.6685, 0.0346], ["Br", "4e", 0.3711, 0.2156, 0.0375]], "relaxed_in": "r²SCAN+rVV10", "starting_structure": "a guess, made by putting other elements into another crystal's structure, with its cell estimated from like compounds, by learned potentials and a fit to DFT's volumes"}, "ground_state": {"method": "r²SCAN+rVV10", "program": "our DFT code", "energy_above_hull_meV_per_atom": 25, "magnetic_order": "none"}, "notes_on_the_results": {"notes": ["Part of Bi 6p lies far down, among the s bands, which pull its lower mark down to −12.7 eV, and can pull its centre too, which comes out at −3.66 eV, so neither is given as a value.", "The highest energy at which Rb 4p holds most of the states is −8.99 eV, and the next band begins 3.30 eV above that."]}, "run_times": {"this_property": ["Our DFT code, r²SCAN+rVV10 single point with density of states (20 atoms, 36 k-points, 245-point k-mesh for the density of states): 70 s on 16 vCPUs (Intel Xeon)."]}}